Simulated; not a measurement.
{"formula": "Ca2GeP2", "space_group": "Cmc2_1", "property": "effective masses", "method": {"name": "r²SCAN without spin–orbit coupling or phonons, as the bare bands' conductivity masses, averaged over each edge's carriers at 300 K", "program": "The DFT code and BoltzTraP2 26.3.1", "known_error": "In our tests against HSE06 with spin–orbit coupling, r²SCAN's mean masses were 8% off for the electrons of 12 semiconductors and 13% off for the holes of nine, which were mostly too light."}, "notes": ["A carrier's mass is the harmonic mean over directions.", "The distance to the next band is the least at one k-point, among the states within 0.1 eV of the edge.", "Coordinates of k are in the reciprocal axes of the conventional cell."], "caution": "The crystal's structure or ground state is in some doubt; see the notes after the results.", "values": {"electron_mass_mₑ": 0.34, "electron_masses_by_direction_mₑ": {"along a": 0.14, "along c": 0.95, "along b": 1.5}, "electron_density_of_states_mass_mₑ": 0.87, "effective_density_of_conduction_states_at_300_K_per_cm3": 2e+19, "conduction_bottom_at": "near k = (0, 0, 0.39)", "distance_to_the_next_conduction_band_eV": 0.0, "hole_mass_mₑ": 0.31, "hole_masses_by_direction_mₑ": {"along b": 0.22, "along a": 0.26, "along c": 0.82}, "hole_density_of_states_mass_mₑ": 0.53, "effective_density_of_valence_states_at_300_K_per_cm3": 9.6e+18, "valence_top_at": "near k = (0.08, 1, 0)", "distance_to_the_next_valence_band_eV": 0.7}, "structure": {"cell": {"a": 3.809, "b": 19.024, "c": 6.204}, "sites": [["Ca", "4a", 0, 0.0357, 0], ["Ca", "4a", 0, 0.1952, 0.2978], ["Ge", "4a", 0, 0.3883, 0.1929], ["P", "4a", 0, 0.1872, 0.7817], ["P", "4a", 0, 0.4192, 0.8246]], "relaxed_in": "r²SCAN", "starting_structure": "a calculated one from the Alexandria database"}, "ground_state": {"method": "r²SCAN", "program": "dft", "energy_above_hull_meV_per_atom": 89, "magnetic_order": "none"}, "notes_on_the_results": {"notes": ["The remaining notes are on the crystal's structure and ground state.", "Another structure of this formula, one built by analogy with a form of Ba₂GeP₂, in space group P2_1/c, lies 30 meV per atom below the crystal.", "In r²SCAN, a gap as narrow as this crystal's is often half the real one, or less."]}, "run_times": {"this_property": ["r²SCAN single point with band energies, 2 runs (10 atoms, 135 k-points): 12 s (bands at 2 k-points) and 21 s (bands at 62 k-points) on 4 vCPUs (AMD EPYC).", "r²SCAN single point with band energies, 5 runs (10 atoms, 135 k-points): from 11 s (bands at 245 k-points) to 16 s (bands at 320 k-points) on 16 vCPUs (AMD EPYC), summing to 69 s.", "BoltzTraP2, band interpolation and Boltzmann transport (10 atoms, 3 bands, 726 irreducible k-points): 30 s on 4 vCPUs (AMD EPYC).", "Together these used 23 vCPU-minutes."]}}